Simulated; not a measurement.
{"formula": "RbCoHfS3", "space_group": "P2_1/m", "property": "magnetic ground state among collinear orders", "method": {"name": "r²SCAN", "program": "dft", "known_error": "On insulators without a U in our tests, it told rightly whether a magnet has a net moment or is an antiferromagnet in 124 of 135, missed measured ordered moments by 0.4 μB on average, and gave an order to 9 of 22 that really have none. Its competing phases and elements may have used any of our builds. Put on one zero, their energies agreed within 0.13 meV per atom in nine of ten, but about one magnetic run in fifty ended in another state."}, "notes": ["The moments are spins alone, and a site's is that within a sphere whose radius is about 0.4 of its atom's shortest bond.", "The values with spin–orbit coupling rest on a further run, with no atom moved and the spins started along c. All the others leave it out.", "r²SCAN's large moments can open a gap in a chalcogenide or pnictide of Fe, Co or Ni that is really a metal, as FeSe is, though a real gap may also be over twice as wide."], "caution": "Some of these results are doubtful; see the notes after them.", "structure": {"cell": {"a": 8.775, "b": 3.698, "c": 9.37, "beta": 113.78}, "sites": [["Rb", "2e", 0.2277, 0.25, 0.2511], ["Co", "2e", 0.0798, 0.25, 0.6046], ["Hf", "2e", 0.687, 0.25, 0.1627], ["S", "2e", 0.1249, 0.25, 0.8623], ["S", "2e", 0.5266, 0.25, 0.8564], ["S", "2e", 0.7908, 0.25, 0.4533]], "relaxed_in": "r²SCAN", "starting_structure": "a calculated one from the Alexandria database"}, "values": {"magnetic_order": "antiferromagnetic", "kind_of_order_is_decided_in_this_method": true, "net_moment_μB_per_formula_unit": 0.0, "site_moments_μB": {"Co": [1.72, -1.72], "Hf": [0.03, -0.03]}, "with_spin_orbit": {"sizes_of_spin_moments_μB": {"Co": 1.72}}, "without_it_on_the_same_k_points": {"sizes_of_spin_moments_μB": {"Co": 1.72}}, "list_of_orders": [{"order": "spins opposed in none of the Co–Co pairs at 2.52 Å, none at 8.34 Å and all at 8.47 Å", "energy_meV_per_magnetic_atom": -0.1}, {"order": "parallel spins", "energy_meV_per_magnetic_atom": 0}, {"order": "spins opposed in all of the Co–Co pairs at 2.52 Å, all at 8.34 Å and none at 8.47 Å", "energy_meV_per_magnetic_atom": 4.0}, {"order": "the ground state's order (spins opposed in all of the Co–Co pairs at 2.52 Å, all at 8.34 Å and all at 8.47 Å)", "energy_meV_per_magnetic_atom": 4.4}]}, "ground_state": {"method": "r²SCAN", "program": "dft", "energy_above_hull_meV_per_atom": 0}, "notes_on_the_results": {"notes": ["By their coarse meshes of k-points, the list's energies can be several meV off.", "Spins are opposed in all of the Co–Co pairs at 2.65 Å and in none at 3.70 Å. The spins form alternating (010) layers, 1.8 Å apart.", "This is the lowest state found from ten collinear starts. The list's distances and energies, per Co, are from rougher runs with fewer k-points, on the structure relaxed from parallel spins. With the two compared states relaxed and with the full k-points, this state lies 31 meV per Co below parallel spins. The order that is lowest in the list has no final run to set against this one, so the pattern of the opposed spins is in doubt. The list leaves out further states, from +4.4 up.", "This order ends lower than in the list, after a relaxation that shifts atoms by up to 0.10 Å."]}}